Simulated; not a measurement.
{"formula": "Zr3MnRh2", "space_group": "Cmmm", "property": "magnetocrystalline anisotropy and orbital moments", "method": {"name": "r²SCAN with spin–orbit coupling, in the projected form, by second variation, summed by tetrahedra", "program": "dft", "known_error": "On 20 ferromagnetic metals in our tests, given their measured structures and orders, it had the measured easy direction for 16 and the anisotropy constant within a factor of two for 10, but another order can reverse its sign. r²SCAN has no unique form for spins that can tilt. On 60 random magnets with small cells, in the DFT code but with smearing, older PAW data and coarser k-meshes, the spin–orbit part in its multicollinear form, which we trust less, differed from the projected form's by a median of 21%, and had the other sign for 6. In the projected form, second variation came within 10% of self-consistent runs for 56 of the 58 of those that had both."}, "notes": ["The anisotropy field is 2K/M, the magnetic hardness is √(K/μ₀M²), and the bound on the energy product is for a coercivity as large as that field.", "The anisotropy is for 0 K, and includes the dipolar energy. We haven't tested the orbital moments against measurements.", "An element's sites are numbered as they come in the structure.", "The remaining notes are on the crystal's structure and ground state.", "r²SCAN can give a metal moments that are too large, or that the real one lacks, and can choose the wrong order."], "structure": {"cell": {"a": 4.598, "b": 13.97, "c": 6.666}, "sites": [["Zr", "4k", 0, 0, 0.2496], ["Zr", "8n", 0, 0.3347, 0.2537], ["Mn", "4i", 0, 0.1792, 0], ["Rh", "2b", 0.5, 0, 0], ["Rh", "2c", 0.5, 0, 0.5], ["Rh", "4j", 0, 0.1644, 0.5]], "relaxed_in": "r²SCAN", "starting_structure": "a calculated one from the Alexandria database"}, "values": {"anisotropy_constant_MJ_per_m3": 0.053, "anisotropy_energy_meV_per_magnetic_atom": 0.035, "easy_axis": "c", "hard_axis": "a", "direction_is_clear_of_the_k_point_error": true, "anisotropy_field_T": 0.53, "magnetic_hardness_parameter": 1.03, "bound_on_the_energy_product_kJ_per_m3": 12, "spin_magnetisation_T": 0.25, "orbital_moments_μB": {"spins along c": {"Zr1": -0.01, "Zr2": -0.01, "Mn": 0.002, "Rh1": 0.038, "Rh3": 0.002}, "spins along b": {"Zr1": -0.008, "Zr2": -0.012, "Mn": 0.004, "Rh1": 0.024, "Rh3": 0.012}}}, "ground_state": {"method": "r²SCAN", "program": "dft", "energy_above_hull_meV_per_atom": 72, "magnetic_order": "ferromagnetic"}, "notes_on_the_results": {"notes": ["Spin–orbit coupling is added to the collinear state by second variation. In r²SCAN the spin moments within atomic spheres are Zr1 −0.17, Zr2 −0.27, Mn 3.30, Rh1 0.33, Rh3 0.07 μB. The magnetic atoms are taken to be those of Mn.", "The easiest direction is c. Spins along b cost 0.0352 meV per magnetic atom more, and along a, the hardest, 0.1167. The barrier between the first two is K = 0.053 MJ/m³, to within about 0.016 from the k-points and how they are summed.", "In meV per magnetic atom, the energy along b less that along c is made of +0.080 from spin–orbit coupling in second variation with smearing, −0.010 from removing the smearing and −0.035 from the dipolar fields between the atoms (without a sample's shape). Half the change in each element's spin–orbit energy is Zr +0.060, Mn +0.017, Rh +0.006. That splits what two elements cause together equally between them, and would add up to the first part if second order were exact.", "Orbital moments are means over a site's atoms, projected on orthogonalised (Löwdin) atomic orbitals, in second variation, and positive where parallel to the atom's spin.", "The dipolar part is summed over the spin density of the run without spin–orbit coupling. It leaves out each atom's field on itself, taking an atom to be all the points that lie nearest to it.", "In its projected form, r²SCAN sees the spin density only along the direction that is being tested, so a tilt of the spins away from that direction has no exchange field.", "The finest k-mesh has 2,400 points. The directions' energies are summed on it by tetrahedra, which have no smearing but converge more slowly with the k-mesh. The density, the spin and orbital moments and the elements' shares have a Gaussian smearing of 0.1 eV. The PAW data and the cutoff, of 528 eV, are the defaults of the DFT code."]}, "run_times": {"this_property": ["r²SCAN single point (12 atoms, 300 k-points, spin-polarised): 28 s on 8 vCPUs (Intel Xeon).", "NumPy and SciPy, dipolar sum over the spin density: 5 s on 8 vCPUs (Intel Xeon).", "r²SCAN single point with force-theorem magnetic anisotropy, continued from the converged state (12 atoms, 300 k-points, 2,400-point k-mesh for the non-self-consistent bands, spin-polarised): 4.3 min on 8 vCPUs (Intel Xeon).", "Together these used 39 vCPU-minutes."]}}